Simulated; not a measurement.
{"formula": "CuInSeS", "space_group": "R3m", "property": "lattice thermal conductivity", "of": {"temperature_K": 300}, "method": {"name": "the phonons' Boltzmann equation with three-phonon, four-phonon and isotope scattering but none by electrons, and wave-like tunnelling between branches, on forces from r²SCAN", "program": "The DFT code, phono3py 4.13 and FourPhonon 1.3, with our own scripts for the force constants", "known_error": "In our test on six metals, against the lattice's part in published calculations that have the electrons' scattering, three came within 15% and three were about 2 to 4 times too high, and four carbides and nitrides that we checked for their high values were 4 to 9 times too high."}, "notes": ["Se and S are ordered here on sites with like surroundings, over which a real sample may mix them at random. The conductivity is the ordered model's. Scattering by disorder is left out, so the disordered alloy's may be several times lower, above all where it mixes unlike masses.", "The conductivity is a mean over directions, for the perfect lattice as it is at 0 K, whether or not that survives to this temperature.", "The force constants were fitted to the forces in 150 randomly displaced supercells, without the long-range forces of Born charges, which need a gap.", "In r²SCAN the crystal has no gap, or one of under 0.1 eV. Heat that electrons carry, which is most of a good metal's, is left out, and so is their scattering of phonons. In our test, InAs, InSb and black phosphorus, whose calculated gaps are under 0.1 eV, came within 13% of their measured conductivities. Cu, TiC and θ-TaN came within 15% of the lattice's part in published calculations that have that scattering, but W was 4 times as high. Al was about 2 to 3.5 times as high as published even without it. TiN, HfN, TaC and NbC, which were checked for their high values, were 4 to 9 times as high as published lattice parts.", "The strongest bonds set the cubic forces' share, which says little of a loosely held atom.", "The carriers' medians are weighted by the heat that each mode carries, and that of the free path needn't be the product of the other two. These medians follow whichever modes still carry the heat, so more scattering can raise them.", "Branches are counted from the lowest at each wavevector.", "The phonons' mesh has 3,249 wavevectors, and a listed mode's share of the heat is that of all its equivalent wavevectors together. The modes nearest Γ also stand for the longer waves that the mesh misses, so their shares, and those of the lowest frequencies, depend on the mesh. The four-phonon rates are sampled at random, so the lifetime and share of a mode that is scattered mostly that way can be far off.", "Tunnelling between branches is in the conductivity, and is left out of the shares of the heat and of the medians.", "The grains' walls are taken to scatter every phonon. The values by axis within one grain include tunnelling.", "The heat capacity and the diffusivity too are the vibrations' alone.", "The supercells' electrons are smeared by 0.2 eV, which weakens any anomaly that comes from the Fermi surface.", "Wavevectors q are in the reciprocal axes of the conventional cell.", "The remaining notes are on the crystal's structure and ground state.", "r²SCAN puts Cu's and Ag's filled d levels too high, so such a compound's gap is typically 0.6 to 1.1 eV too narrow, and can close."], "caution": "Some of these results are doubtful; see the notes after them.", "values": {"conductivity_W_per_m_K": 6.1, "conductivity_by_axis_W_per_m_K": {"a": 6.7, "b": 6.7, "c": 4.9}, "isotopically_pure_conductivity_W_per_m_K": 6.2, "conductivity_in_100_nm_grains_W_per_m_K": 3.3, "conductivity_by_axis_within_one_100_nm_grain_W_per_m_K": {"a": 3.7, "b": 3.7, "c": 2.4}, "frequency_below_which_heat_is_carried_in_100_nm_grains_cm-1": {"50%": 47, "90%": 92}, "percent_of_heat_by_the_lowest_three_branches_in_100_nm_grains": 67, "lattice_thermal_diffusivity_mm2_per_s": 3.6, "isochoric_heat_capacity_MJ_per_m3_K": 1.7, "heat_carriers": {"median_free_path_nm": 95, "median_speed_km_per_s": 2.2, "median_lifetime_ps": 43, "percent_of_heat_capacity_that_carries_half_the_heat": 0.91}, "frequency_below_which_heat_is_carried_cm-1": {"50%": 34, "90%": 78}, "percent_of_heat_by_frequency_cm-1": {"0 to 10": 3, "10 to 20": 13, "20 to 30": 25, "30 to 40": 19, "40 to 50": 13, "50 to 60": 9, "60 to 70": 5, "70 to 80": 4, "80 to 90": 3, "90 to 100": 2, "over 100": 4}, "percent_of_heat_by_branch": {"1": 27, "2": 30, "3": 23, "4": 7, "5": 12, "6": 1, "7 to 12": 1}, "modes_that_carry_the_most_heat": [{"branch": 3, "at": "q = (1/19, 0, 0)", "equivalent_wavevectors": 6, "frequency_cm-1": 22, "speed_km_per_s": 4.3, "lifetime_ps": 160, "percent_of_heat": 7.0}, {"branch": 2, "at": "q = (1/19, 0, 0)", "equivalent_wavevectors": 6, "frequency_cm-1": 11, "speed_km_per_s": 2.2, "lifetime_ps": 290, "percent_of_heat": 3.4}, {"branch": 1, "at": "q = (1/19, 0, 0)", "equivalent_wavevectors": 6, "frequency_cm-1": 9, "speed_km_per_s": 1.9, "lifetime_ps": 300, "percent_of_heat": 2.6}, {"branch": 2, "at": "q = (1/19, 0, 1/3)", "equivalent_wavevectors": 6, "frequency_cm-1": 17, "speed_km_per_s": 2.5, "lifetime_ps": 150, "percent_of_heat": 2.2}, {"branch": 3, "at": "q = (0, 0, 1/3)", "equivalent_wavevectors": 2, "frequency_cm-1": 26, "speed_km_per_s": 4.5, "lifetime_ps": 100, "percent_of_heat": 2.2}, {"branch": 3, "at": "q = (1/19, 0, 1/3)", "equivalent_wavevectors": 6, "frequency_cm-1": 30, "speed_km_per_s": 4.0, "lifetime_ps": 59, "percent_of_heat": 2.1}, {"branch": 3, "at": "q = (1/19, 1/19, 0)", "equivalent_wavevectors": 6, "frequency_cm-1": 37, "speed_km_per_s": 4.1, "lifetime_ps": 63, "percent_of_heat": 2.0}, {"branch": 2, "at": "q = (0, 1/19, 1/3)", "equivalent_wavevectors": 6, "frequency_cm-1": 19, "speed_km_per_s": 2.5, "lifetime_ps": 140, "percent_of_heat": 1.9}], "heat_capacity_weighted_anharmonic_linewidth_percent_of_frequency": 3.3, "cubic_forces_at_classical_thermal_displacements_percent_of_harmonic": 24, "four_phonon_percent_of_heat_carrying_phonons_scattering": 21, "tunnelling_percent_of_conductivity": 1}, "structure": {"cell": {"a": 4.036, "c": 19.575}, "sites": [["Cu", "3a", 0, 0, 0], ["In", "3a", 0, 0, 0.4916], ["Se", "3a", 0, 0, 0.3625], ["S", "3a", 0, 0, 0.881]], "relaxed_in": "r²SCAN", "starting_structure": "a calculated one from the Alexandria database"}, "ground_state": {"method": "r²SCAN", "program": "dft", "energy_above_hull_meV_per_atom": 79, "magnetic_order": "none"}, "notes_on_the_results": {"notes": ["The conductivity would be 29% higher without four-phonon scattering, and 2% lower in the relaxation-time approximation.", "Our own correction for the longest sound waves, which phono3py's mesh samples poorly, gives 11% of the conductivity.", "By the fitted force constants, the lowest optical mode at Γ is 41 cm⁻¹, moving the atoms mostly perpendicular to c, with 42% of its kinetic energy on In, 26% on Se and 25% on Cu; and the lowest mode of the waves that double the cell, at q = (0, 0, 3/2), is 29 cm⁻¹, moving the atoms mostly perpendicular to c, with 35% of its kinetic energy on Se, 32% on Cu and 27% on In. Under 40 cm⁻¹ the fit can be off by tens of cm⁻¹, and can hide a weak instability. A mode can be low because its atoms are heavy, so these shares needn't show which atom is held most loosely.", "A separate calculation of its harmonic spectrum, by frozen waves, found no imaginary mode at its own wavevectors.", "The remaining notes are on the crystal's structure and ground state.", "Another structure of this formula, one from the Materials Project in space group I2_12_12_1, lies 74 meV per atom below the crystal."]}, "run_times": {"this_property": ["Drawing of randomly displaced supercells: 1 s on 4 vCPUs (AMD EPYC).", "r²SCAN single point, 138 runs: from 10 s (16 atoms, 54 k-points) to 41 s (32 atoms, 75 k-points) on 16 vCPUs, summing to 42 min.", "r²SCAN single point, 16 runs (16 atoms): from 16 s (3×3×3 k-mesh) to 32 s (48 k-points) on 4 vCPUs (AMD EPYC), summing to 6.2 min.", "phono3py and FourPhonon, phonon Boltzmann transport with three-phonon scattering and randomly sampled four-phonon processes, after a fit of force constants to given forces (4 atoms, 3,249 three-phonon q-points): 2.0 min on 16 vCPUs (AMD EPYC).", "Together these used 12 vCPU-hours."]}}